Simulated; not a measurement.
{"material": "TiN(001) on LaPO₄(001) (monazite structure)", "family": "metal films on oxides and halides", "design": {"metal": "TiN(001)", "substrate": "LaPO4(001)"}, "interface": "TiN(001) on LaPO₄(001) (monazite structure)", "metal_structure": "rock salt", "model": "A clean film on a clean face, at 0 K. It is strained to a common cell with at least six of its atoms to a layer, and never to a smaller one or a multiple of that, even where the two lattices match, so it usually meets the face at many different sites. The work of adhesion is the work to part them, or twice the metal's surface energy if that is less. The contact angle follows from it by the Young–Dupré equation.", "method": "r²SCAN+rVV10 with PAW at 450 eV, in the DFT code. The learned potential PET-MAD searched for the face's reconstruction and the film's placing, and DFT relaxed the lowest that it found, with the ceramic's lower half held and the film's outer layers rigid. There is no dipole correction. Each material's crystal and surface energy, and an insulator's band edges, were calculated once beforehand, and aren't among this design's timed runs.", "check_against_measurements": {"summary": "The work of adhesion was compared with published wetting, mostly read at second hand (Harding 1970, Ogino 1973, Li 1992, Gladkikh 2015, and others). Nearly all is of liquid drops, whose works were divided by 0.78, the median ratio of the liquids' measured tensions to the calculated surface energies. On 46 pairs, changes were 0.73 J/m² off, against 0.84 for predicting none, but changes of substrate alone were no better than predicting none, and Fe, Co and Ni on silica came out about 1 J/m² too low. So the least change is supported only for a change of metal. A single contact angle, fitted to all pairs, does better, at 0.60. Pairs that reacted in the laboratory were left out, though some are allowed here, such as Ti on MgO. The angle was not scored, and the height and the barrier are unchecked. Three pairs that were found later, on Y₂O₃ and BaTiO₃, were missed by 0.4 to 0.6 J/m², and leave those figures nearly as they are. Only 16 of the listed crystals were compared, so the rest are unchecked, as are films of Sb, Bi and compounds.", "properties": {"work of adhesion": {"bar": "missed, with an error in a change of 0.73 J/m² where at most 0.45 was allowed, and 73% of signs right where 80% were needed", "least_change_taken_as_resolved": "0.8 J/m²"}}, "failed": {"a work of adhesion's change between two substrates": "an error in a change of 0.68 J/m², against a bar of 0.45 and 0.60 for predicting no change"}}, "warnings": ["The film is perfectly ordered, and none of its elements is let gather at a face. Its contact angle is only formal."], "work_of_adhesion_J_per_m2": 0.9, "work_to_part_J_per_m2": 0.9, "work_to_part_before_sides_relax_J_per_m2": 1.38, "work_to_part_by_PET_MAD_J_per_m2": 0.59, "given_back_as_sides_relax_J_per_m2": {"film": 0.17, "ceramic": 0.31}, "contact_angle_degrees": 120, "metal_surface_energy_J_per_m2": 1.78, "ceramic_surface_energy_mean_of_both_faces_J_per_m2": 0.88, "first_layer_above_highest_ceramic_atom_angstrom": 1.93, "first_layer_to_nearest_ceramic_atom": {"N–O": {"least_angstrom": 2.64, "mean_angstrom": 2.9, "film_atoms": 5, "film_atoms_near_the_least": 3, "near_means_within_angstrom": 0.35}, "N–P": {"least_angstrom": 3.06, "mean_angstrom": 3.69, "film_atoms": 5, "film_atoms_near_the_least": 1, "near_means_within_angstrom": 0.35}, "N–La": {"least_angstrom": 2.73, "mean_angstrom": 3.63, "film_atoms": 5, "film_atoms_near_the_least": 2, "near_means_within_angstrom": 0.35}, "Ti–O": {"least_angstrom": 2.07, "mean_angstrom": 2.61, "film_atoms": 5, "film_atoms_near_the_least": 2, "near_means_within_angstrom": 0.35}, "Ti–P": {"least_angstrom": 3.26, "mean_angstrom": 3.59, "film_atoms": 5, "film_atoms_near_the_least": 2, "near_means_within_angstrom": 0.35}, "Ti–La": {"least_angstrom": 3.43, "mean_angstrom": 3.72, "film_atoms": 5, "film_atoms_near_the_least": 3, "near_means_within_angstrom": 0.35}}, "in_the_top_angstrom_of_a_cell_of_the_bare_face": "3 O and 1 P", "area_angstrom2": 45.9, "film_principal_strains": [0.0578, -0.0282], "angle_as_laid_between_film_shortest_in_plane_bond_and_face_shortest_repeat_degrees": 19.9, "k_mesh": [4, 4, 1], "electron_barrier_with_HSE06_edges_eV": 2.07, "ceramic_HSE06_gap_on_its_mesh_eV": 7.56, "barrier_range_over_the_middle_atoms_eV": 0.41, "barrier_definition": "The bulk's HSE06 conduction edge, lined up on the electrostatic potential at the slab's middle atoms, less the slab's r²SCAN+rVV10 Fermi level. The range is the span of those atoms' line-ups. That span is between single sites of a thin, relaxed slab, and isn't the mean's error. In 173 test designs the innermost atoms alone moved the mean by at most about 0.25 eV.", "bulk_HSE06_and_r2SCAN_edges_seconds_on_16_CPUs": 391, "crystals": ["LaPO₄ is indexed in P21/c, with a = 6.492 Å, b = 7.067 Å, c = 8.277 Å, β = 126.6°, as DFT relaxed it. It started from the Crystallography Open Database's entry 9001647, which PET-MAD relaxed first."], "structure_relaxed_by_PET_MAD": {"cell_angstrom": [[6.492, 0.0, 0.0], [0.0, 7.067, 0.0], [0.0, 0.0, 32.018]], "elements": ["O", "O", "O", "P", "La", "O", "O", "La", "P", "O", "O", "O", "O", "O", "O", "P", "La", "O", "O", "La", "P", "O", "O", "O", "O", "O", "O", "P", "La", "O", "O", "La", "P", "O", "O", "O", "O", "O", "O", "P", "La", "O", "O", "La", "P", "O", "O", "O", "Ti", "Ti", "Ti", "Ti", "Ti", "N", "N", "N", "N", "N", "Ti", "Ti", "Ti", "Ti", "Ti", "N", "N", "N", "N", "N", "Ti", "Ti", "Ti", "Ti", "Ti", "N", "N", "N", "N", "N", "Ti", "Ti", "Ti", "Ti", "Ti", "N", "N", "N", "N", "N"], "positions_angstrom": [[3.746, 4.569, 5.5], [1.658, 5.979, 6.173], [3.62, 1.461, 6.116], [2.609, 4.799, 6.497], [5.77, 4.774, 6.806], [5.627, 0.094, 6.893], [1.604, 3.61, 6.661], [1.486, 1.177, 7.192], [4.615, 1.218, 7.222], [3.401, 5.051, 7.824], [5.539, 2.432, 7.559], [3.793, 0.913, 8.509], [1.144, 6.437, 8.881], [5.785, 4.799, 9.354], [1.174, 2.118, 9.42], [0.167, 5.946, 9.961], [3.365, 5.952, 10.063], [3.105, 3.492, 10.309], [5.66, 7.02, 10.408], [5.351, 2.402, 10.437], [2.076, 2.398, 10.63], [1.07, 5.467, 11.097], [2.903, 1.175, 11.101], [1.098, 2.762, 11.758], [5.144, 4.365, 12.178], [3.302, 5.901, 12.925], [5.097, 1.542, 12.746], [4.161, 4.667, 13.317], [0.896, 4.679, 13.383], [0.52, 0.064, 13.55], [3.128, 3.55, 13.542], [2.782, 1.154, 13.709], [5.974, 1.136, 13.925], [5.032, 4.883, 14.574], [0.299, 2.339, 14.49], [4.984, 0.674, 15.008], [2.155, 5.7, 15.61], [0.446, 4.634, 17.202], [2.633, 2.1, 15.933], [1.397, 5.845, 16.946], [4.614, 5.822, 16.842], [4.103, 3.458, 17.558], [0.399, 7.018, 16.892], [-0.053, 2.277, 17.033], [3.25, 2.174, 17.323], [2.482, 6.012, 18.015], [4.29, 1.051, 17.559], [2.001, 2.127, 18.225], [4.165, 3.494, 20.271], [1.601, 2.036, 20.261], [5.439, 0.622, 20.324], [2.815, 6.255, 20.215], [6.767, 4.87, 20.303], [3.527, 1.332, 20.266], [0.895, -0.08, 20.187], [4.812, 5.596, 20.046], [2.213, 4.171, 20.22], [6.112, 2.738, 20.057], [6.116, 2.756, 22.277], [3.503, 1.344, 22.323], [0.922, -0.082, 22.305], [4.791, 5.566, 22.274], [2.216, 4.163, 22.312], [4.167, 3.459, 22.281], [1.562, 2.042, 22.3], [5.459, 0.627, 22.295], [2.862, 6.28, 22.275], [6.753, 4.871, 22.288], [4.164, 3.46, 24.406], [1.567, 2.046, 24.406], [5.462, 0.633, 24.406], [2.865, 6.287, 24.406], [6.76, 4.873, 24.406], [3.514, 1.34, 24.406], [0.917, -0.074, 24.406], [4.813, 5.58, 24.406], [2.216, 4.167, 24.406], [6.111, 2.753, 24.406], [6.111, 2.753, 26.518], [3.514, 1.34, 26.518], [0.917, -0.074, 26.518], [4.813, 5.58, 26.518], [2.216, 4.167, 26.518], [4.164, 3.46, 26.518], [1.567, 2.046, 26.518], [5.462, 0.633, 26.518], [2.865, 6.287, 26.518], [6.76, 4.873, 26.518]]}, "structure_relaxed_by_DFT": {"cell_angstrom": [[6.492, 0.0, 0.0], [0.0, 7.067, 0.0], [0.0, 0.0, 32.018]], "elements": ["O", "O", "O", "P", "La", "O", "O", "La", "P", "O", "O", "O", "O", "O", "O", "P", "La", "O", "O", "La", "P", "O", "O", "O", "O", "O", "O", "P", "La", "O", "O", "La", "P", "O", "O", "O", "O", "O", "O", "P", "La", "O", "O", "La", "P", "O", "O", "O", "Ti", "Ti", "Ti", "Ti", "Ti", "N", "N", "N", "N", "N", "Ti", "Ti", "Ti", "Ti", "Ti", "N", "N", "N", "N", "N", "Ti", "Ti", "Ti", "Ti", "Ti", "N", "N", "N", "N", "N", "Ti", "Ti", "Ti", "Ti", "Ti", "N", "N", "N", "N", "N"], "positions_angstrom": [[3.746, 4.569, 5.5], [1.658, 5.979, 6.173], [3.62, 1.461, 6.116], [2.609, 4.799, 6.497], [5.77, 4.774, 6.806], [5.627, 0.094, 6.893], [1.604, 3.61, 6.661], [1.486, 1.177, 7.192], [4.615, 1.218, 7.222], [3.401, 5.051, 7.824], [5.539, 2.432, 7.559], [3.793, 0.913, 8.509], [1.144, 6.437, 8.881], [5.785, 4.799, 9.354], [1.174, 2.118, 9.42], [0.167, 5.946, 9.961], [3.365, 5.952, 10.063], [3.105, 3.492, 10.309], [5.66, 7.02, 10.408], [5.351, 2.402, 10.437], [2.076, 2.398, 10.63], [1.07, 5.467, 11.097], [2.903, 1.175, 11.101], [1.098, 2.762, 11.758], [5.159, 4.351, 12.089], [3.334, 5.904, 12.777], [5.104, 1.587, 12.691], [4.152, 4.658, 13.216], [0.864, 4.658, 13.397], [0.506, 0.048, 13.433], [3.101, 3.562, 13.416], [2.787, 1.114, 13.717], [5.975, 1.116, 13.858], [5.014, 4.856, 14.479], [0.307, 2.29, 14.467], [4.962, 0.583, 14.879], [2.312, 6.06, 15.38], [0.595, 4.725, 16.656], [2.804, 2.269, 15.79], [1.488, 6.004, 16.689], [4.689, 5.894, 16.734], [4.181, 3.53, 17.529], [0.451, 7.131, 16.786], [0.024, 2.412, 17.11], [3.362, 2.25, 17.196], [2.516, 6.026, 17.814], [4.393, 1.122, 17.422], [2.116, 2.129, 18.072], [4.28, 3.61, 20.018], [1.677, 1.974, 20.085], [5.489, 0.584, 20.093], [2.9, 6.264, 20.023], [6.876, 4.918, 20.104], [3.6, 1.309, 20.098], [0.982, -0.054, 20.003], [4.9, 5.62, 19.777], [2.297, 4.191, 20.037], [6.203, 2.738, 19.805], [6.191, 2.759, 22.032], [3.595, 1.376, 22.116], [1.016, -0.048, 22.109], [4.863, 5.568, 22.039], [2.299, 4.139, 22.104], [4.25, 3.467, 22.06], [1.642, 2.055, 22.1], [5.538, 0.628, 22.07], [2.939, 6.28, 22.073], [6.839, 4.89, 22.07], [4.24, 3.464, 24.188], [1.643, 2.05, 24.188], [5.538, 0.637, 24.188], [2.941, 6.29, 24.188], [6.837, 4.877, 24.188], [3.591, 1.344, 24.188], [0.994, -0.07, 24.188], [4.889, 5.584, 24.188], [2.292, 4.17, 24.188], [6.188, 2.757, 24.188], [6.188, 2.757, 26.301], [3.591, 1.344, 26.301], [0.994, -0.07, 26.301], [4.889, 5.584, 26.301], [2.292, 4.17, 26.301], [4.24, 3.464, 26.301], [1.643, 2.05, 26.301], [5.538, 0.637, 26.301], [2.941, 6.29, 26.301], [6.837, 4.877, 26.301]]}, "run_times": ["search of a film's placings with PET-MAD (88 atoms): 60 s on 16 vCPUs (Intel Xeon).", "r²SCAN+rVV10 relaxation of a slab, 5 runs (40 to 88 atoms): 42 to 502 s each on 16 vCPUs (AMD EPYC, Intel Xeon).", "r²SCAN+rVV10 levels of a slab (88 atoms): 48 s on 16 vCPUs (AMD EPYC)."]}